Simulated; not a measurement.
{"formula": "Sc6Ir2In", "space_group": "Immm", "property": "Mössbauer parameters", "of": {"nucleus": "193Ir"}, "method": {"name": "r²SCAN", "program": "dft", "known_error": "These runs use's own PAW data, which differ from the ground state's."}, "notes": ["Spin–orbit coupling is left out, which can move the gradients at and beside Ir and In. In our tests it moved some heavy elements' by next to nothing, and Bi's in Bi₂Se₃ by over half.", "Where the asymmetry is near 1, the signs and Vzz's axis say little."], "structure": {"cell": {"a": 8.849, "b": 8.92, "c": 9.788}, "sites": [["Sc", "8l", 0, 0.2902, 0.2388], ["Sc", "8m", 0.1976, 0, 0.1695], ["Sc", "8n", 0.288, 0.3139, 0], ["Ir", "4g", 0, 0.1645, 0], ["Ir", "4i", 0, 0, 0.3647], ["In", "2b", 0, 0.5, 0.5], ["In", "2d", 0.5, 0, 0.5]], "relaxed_in": "r²SCAN", "starting_structure": "a calculated one from the Alexandria database"}, "values": {"sites": {"Ir1": {"isomer_shift_mm_per_s": 2.26, "quadrupole_splitting_mm_per_s": 7.38, "Vzz_1e21_V_per_m2": 46.4, "asymmetry": 0.44, "Vzz_axis": "along c"}, "Ir2": {"isomer_shift_mm_per_s": 2.64, "quadrupole_splitting_mm_per_s": 3.18, "Vzz_1e21_V_per_m2": 18.6, "asymmetry": 0.82, "Vzz_axis": "along a"}}, "mean_isomer_shift_mm_per_s": 2.45}, "ground_state": {"method": "r²SCAN", "program": "dft", "energy_above_hull_meV_per_atom": 42, "magnetic_order": "none"}, "notes_on_the_results": {"notes": ["The parameters are for atoms at rest. Velocities are for the γ ray of 73 keV. The splitting has the sign of eQVzz, for the ground level's tabulated quadrupole moment Q of +751 mb (Stone, IAEA, INDC(NDS)-0833, 2021). A site's number counts its element's sites in the structure's order.", "By Löwdin's projections in the DFT code, Ir1's d orbitals hold 8.15 electrons, and dxy + dx²−y² − (dxz + dyz)/2 − dz² is −0.05, with z along the axis of Vzz; Ir2's d orbitals hold 8.20 electrons, and dxy + dx²−y² − (dxz + dyz)/2 − dz² is −0.05, with z along the axis of Vzz. These counts move charge from anions to cations, so they compare only between sites with like neighbours, and to about 0.03 electron. A positive imbalance makes Vzz more positive, but uneven p orbitals, which aren't counted, often outweigh it.", "The isomer shift is against Ir metal, from the density at the nucleus by a straight line that is fitted to the measured shifts of 7 sites. So few sites make the known error itself unsure, and five of them are complex ions, which we calculated in salts of our own choice."]}, "run_times": {"this_property": ["r²SCAN single point with electric field gradients (18 atoms, 500 k-points): 3.4 min on 4 vCPUs (Intel Xeon).", "r²SCAN single point with electric field gradients on a coarser k-mesh as a check (18 atoms, 256 k-points): 2.2 min on 4 vCPUs (Intel Xeon).", "r²SCAN single point (18 atoms, 256 k-points): 20 s on 16 vCPUs (AMD EPYC).", "Together these used 28 vCPU-minutes."]}}